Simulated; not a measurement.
{"formula": "Ir2Ge5", "space_group": "C2/c", "property": "relaxed structure and formation energy", "method": {"name": "r²SCAN", "program": "dft", "known_error": "On alloys and other crystals with few anions or none in our tests, it missed measured formation enthalpies by 0.05 eV per atom and volumes by 1.5% on average. Its competing phases and elements may have used any of our builds. Put on one zero, their energies agreed within 0.13 meV per atom in nine of ten, but about one magnetic run in fifty ended in another state."}, "notes": ["A learned potential took the relaxation's first steps, and DFT finished it. No distortion of lower symmetry was looked for, except any that an order of spins or orbitals brings, so the crystal may be unstable against one.", "The values with spin–orbit coupling rest on a further run, with no atom moved. All the others leave it out.", "The hull is built from a list of measured and predicted phases of these elements, in the same method. Most of those were relaxed by a learned potential and then loosely by DFT, which in a few left the potential's cell as it was.", "In our tests the cohesive energies of 22 transition metals missed by 0.4 eV per atom on average, and a compound carries its elements' errors in proportion.", "The states at the Fermi level are averaged over about 0.1 eV.", "A label such as Ge1 counts that element's sites, in the structure's order.", "The formation energy is relative to fcc Ir and diamond Ge.", "Our list of phases has no other structure of this formula, so none was compared."], "structure": {"cell": {"a": 12.724, "b": 6.279, "c": 6.107, "beta": 104.12}, "sites": [["Ir", "8f", 0.1105, 0.2376, 0.1028], ["Ge", "4e", 0, 0.9473, 0.25], ["Ge", "8f", 0.0907, 0.385, 0.4752], ["Ge", "8f", 0.1997, 0.1323, 0.7677]], "relaxed_in": "r²SCAN", "before_relaxation": {"source": "a calculated one from the Alexandria database", "space_group": "C2/c", "cell": {"a": 12.939, "b": 6.334, "c": 6.131, "beta": 104.49}, "sites": [["Ir", "8f", 0.1113, 0.2368, 0.1022], ["Ge", "4e", 0, 0.9494, 0.25], ["Ge", "8f", 0.09, 0.3842, 0.4755], ["Ge", "8f", 0.2013, 0.1277, 0.7692]]}}, "values": {"formation_energy_eV_per_atom": -0.149, "energy_above_hull_meV_per_atom": 80, "cohesive_energy_eV_per_atom": 4.95, "band_gap_eV": 0.0, "states_at_fermi_level_per_eV_per_atom": 0.31, "unenhanced_sommerfeld_coefficient_mJ_per_K2_per_mol_of_atoms": 0.74, "density_g_per_cm3": 10.5, "volume_Å3_per_atom": 16.9, "magnetic_order": "none", "formation_energy_with_spin_orbit_eV_per_atom": -0.14, "band_gap_with_spin_orbit_eV": 0.0, "states_at_fermi_level_with_spin_orbit_per_eV_per_atom": 0.31, "dimensions_of_bonding": 3, "is_polar": false, "nearest_neighbours_Å": {"Ir–Ge": 2.49}, "neighbours": {"Ir": "8 Ge at 2.49 to 2.67 Å", "Ge1": "4 Ir (2 at 2.55 and 2 at 2.59 Å) and 2 Ge at 2.57 Å", "Ge2": "3 Ir (1 at 2.49, 1 at 2.52 and 1 at 2.65 Å) and 2 Ge at 2.53 and 2.80 Å", "Ge3": "3 Ir (1 at 2.49, 1 at 2.65 and 1 at 2.67 Å) and 2 Ge at 2.53 and 2.57 Å"}, "shortest_distances_of_other_pairs_Å": {"Ir–Ir": 3.69}, "lowest_mixture_of_other_formulas": [{"formula": "Ir4Ge5", "space_group": "P-4c2", "share_of_atoms": 0.643, "formation_energy_eV_per_atom": -0.355, "structure_is_from": "the Materials Project"}, {"formula": "Ge", "share_of_atoms": 0.357}], "energy_above_that_mixture_meV_per_atom": 80}, "notes_on_the_results": {"notes": ["No moments survive from a start with parallel spins."]}, "run_times": {"relaxation_and_ground_state": ["The learned potential PET-MAD, first guess at the structure, which DFT may not use (14 atoms): 12 s on 4 vCPUs (AMD EPYC).", "r²SCAN single point, 4 runs (14 atoms): from 16 s (135 k-points, light settings) to 79 s (384 k-points) on 4 vCPUs, summing to 3.1 min.", "r²SCAN relaxation, 2 runs (14 atoms): 22 s (162 k-points, 8 steps) and 30 s (384 k-points, 5 steps) on 16 vCPUs.", "r²SCAN single point with band energies (14 atoms, 192 k-points, bands at 310 k-points): 3 s on one H100 GPU.", "r²SCAN single point with density of states (14 atoms, 100 k-points, 800-point k-mesh for the density of states): 15 s on 16 vCPUs (AMD EPYC).", "r²SCAN+SOC single point with density of states (14 atoms, 100 k-points, 800-point k-mesh for the density of states): 4 s on one H100 GPU.", "Together these used 31 vCPU-minutes and 8 s of an H100."]}}